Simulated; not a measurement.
{"formula": "Sc3RhCu2", "space_group": "P-3m1", "property": "orbital make-up of the electronic states", "method": {"name": "r²SCAN, with Löwdin's projections of the states", "program": "our DFT code", "known_error": "In our tests on 61 crystals, our DFT code and VASP agreed within 0.05 eV on a centre and 1 point on a share nine times in ten, but another choice of orbitals often changes a share by 10 to 60% of itself, and typically moves a centre by 0.1 eV, or by 0.3 for an early metal's d and 0.7 for a metal's p."}, "notes": ["Our DFT code projects the states on free atoms' orbitals, made orthogonal by Löwdin's method, and our own script averages over energy, so counts and shares are approximate.", "A shell's centre is the mean energy of the middle 80% of its filled states, over all its element's atoms, and its marks are the means around their 10% and 90% points. Its count includes its share of the bonds, so a formally empty shell has one too.", "Energies are from the Fermi level, and states are counted down to −12 eV, or −17 for Sc 3d. A shell may have gaps between its marks, so its centre is a mean and needn't be a level. Weight in a distant band can pull a mark far out, and the centre too.", "Densities of states are of both spins, and are converged to about 5%, except beside narrow peaks and in dips. Those at the Fermi level are averaged over about 0.1 eV, so beside a steep edge they take in its tail.", "The rest of the states lies in shells that aren't named, such as most elements' outer s, or in no orbital, as between the atoms. Most metals' empty p shells aren't projected on, so their neighbours' counts and shares take in part of that weight.", "The d shell of Sc is wide enough to take in part of the neighbours' states, so its weight in the filled states and at the Fermi level can be too high."], "structure": {"cell": {"a": 4.565, "c": 11.193}, "sites": [["Sc", "2c", 0, 0, 0.2483], ["Sc", "2d", "1/3", "2/3", 0.0835], ["Sc", "2d", "1/3", "2/3", 0.5852], ["Rh", "2d", "1/3", "2/3", 0.834], ["Cu", "1a", 0, 0, 0], ["Cu", "1b", 0, 0, 0.5], ["Cu", "2d", "1/3", "2/3", 0.3341]], "relaxed_in": "r²SCAN", "starting_structure": "a calculated one from the Alexandria database"}, "values": {"filled_shells": {"Sc 3d": {"electrons_per_atom": 1.9, "centre_eV": -2.15, "lower_mark_eV": -4.1, "upper_mark_eV": -0.3}, "Rh 4d": {"electrons_per_atom": 8.4, "centre_eV": -2.82, "lower_mark_eV": -3.9, "upper_mark_eV": -1.9}, "Cu 3d": {"electrons_per_atom": 9.7, "centre_eV": -3.39, "lower_mark_eV": -3.9, "upper_mark_eV": -2.6}}, "states_at_the_fermi_level_per_eV_per_atom": 0.62, "mean_states_per_eV_per_atom_in_ranges_from_the_fermi_level": {"−1.5 to 0 eV": 0.51, "−0.3 to 0 eV": 0.63, "0 to 0.3 eV": 0.65, "0 to 1.5 eV": 0.85}, "shares_at_the_fermi_level_percent": {"Sc 3d": 55, "Rh 4d": 7, "Cu 3d": 6, "the rest": 32}, "states_at_the_fermi_level_per_eV_per_atom_of_its_element": {"Sc 3d": 0.69, "Rh 4d": 0.25, "Cu 3d": 0.12}}, "ground_state": {"method": "r²SCAN", "program": "our DFT code", "energy_above_hull_meV_per_atom": 6, "magnetic_order": "none"}, "notes_on_the_results": {"notes": ["Within 1.5 eV of the Fermi level the density of states, per eV and atom and averaged over about 0.1 eV, is highest (1.36) at the upper end of that range. Within 1.5 eV of the Fermi level it is lowest (0.30) at −1.25 eV."]}, "run_times": {"this_property": ["Our DFT code, r²SCAN single point with density of states (12 atoms, 324 k-points, 1,734-point k-mesh for the density of states): 32 s on 16 vCPUs (AMD EPYC)."]}}